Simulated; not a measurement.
{"material": "amorphous Si₁O₀.₄₄N₁.₀₄ on 4H-SiC", "family": "amorphous insulators on GaN and silicon carbide", "design": {"channel": "4H-SiC", "host": "Si", "guest": "Si", "share": 0.4, "nitrogen": 0.7}, "what": "one periodic stack of amorphous Si₁O₀.₄₄N₁.₀₄ and 4H-SiC(0001), with two interfaces", "formula": "C120H24N58O25Si170", "method": "Quenched from the melt with the learned potential PET-MAD, and partly relaxed in r²SCAN with the channel's inner planes held. The barriers use this stack's line-up, HSE06 edges for the channel, and dielectric-dependent PBE0 edges for the vibrating glass. The channel is two mirrored halves, whose backs are capped with hydrogen and face each other across a gap.", "check_against_measurements": {"summary": "Barriers for holes were compared with 18 photoemission values from three groups, mostly of simple oxides on GaN. A change of insulator within one group's values was 0.63 eV off, against 1.03 eV for predicting no change, but among the metal oxides alone it was hardly better than predicting no change. Barriers for electrons failed the same check (1.6 eV off, no better than no change), and oxynitrides, the interface's own dipole and the other properties are unchecked.", "properties": {"barrier for holes": {"bar": "missed, with an error in a change of 0.63 eV, where 0.5 was allowed and predicting no change gives 1.03", "least_change_taken_as_resolved": "0.65 eV"}}, "failed": {"barrier for electrons": "an error in a change of 1.63 eV, against a bar of 0.50 and 1.60 for predicting no change"}}, "known_limit": "Against 12 measured cases on GaN and SiC, ten of this method's conduction edges were within about 0.8 eV, as often high as low. MgO's was about 3 eV too low, and that of an oxide of Al and Ti 1.5 eV too high. So a change in the barrier for electrons between insulators was no better than predicting none.", "caveats": ["By our own rule, a cell is partly crystallised if its cations' strongest Bragg peak is over half a perfect crystal's. Glassy ones have 0.15 to 0.4 of it, and some lie between.", "The hybrid's gaps of these glasses can miss those of real films by about 2 eV either way. Silica's is 9.9 eV against a measured 8.9 (Afanas'ev and Stesmans, 2000), and MgO's barriers on GaN are 2.3 eV for holes and 0.1 for electrons, against a measured 1.2 and 2.8 (Supardan and colleagues, 2019)."], "quench_ps": 13.8, "partly_crystallised": false, "strongest_bragg_peak_of_the_cations": 0.175, "barriers_ev": {"electrons": 1.952, "holes": 0.699}, "r2scan_gap_at_one_k_point_ev": 2.174, "largest_force_left_ev_angstrom": 0.059, "structure_from_learned_potential": {"lattice_angstrom": [[9.228, 5.328, 0.0], [-9.228, 5.328, 0.0], [0.0, 0.0, 45.001]], "sites_fractional": [["Si", 0.9884, 0.5049, 0.6106], ["Si", 0.1655, 0.8308, 0.6086], ["Si", 0.002, 0.9985, 0.6098], ["Si", 0.1565, 0.331, 0.6114], ["Si", 0.3252, 0.6604, 0.6115], ["Si", 0.336, 0.1688, 0.6093], ["Si", 0.497, 0.5058, 0.6095], ["Si", 0.6638, 0.8381, 0.6079], ["Si", 0.4988, 0.0016, 0.6088], ["Si", 0.6655, 0.335, 0.6068], ["Si", 0.8237, 0.672, 0.6079], ["Si", 0.8296, 0.1668, 0.6088], ["C", 0.1624, 0.6637, 0.5958], ["C", 0.3316, 0.0001, 0.5948], ["C", 0.1661, 0.1685, 0.5967], ["C", 0.3261, 0.4962, 0.5966], ["C", 0.4931, 0.8309, 0.596], ["C", 0.4973, 0.337, 0.5954], ["C", 0.6596, 0.6711, 0.5939], ["C", 0.8356, 0.0018, 0.5954], ["C", 0.6647, 0.1665, 0.5938], ["C", 0.828, 0.5045, 0.5941], ["C", 0.9986, 0.833, 0.595], ["C", 0.9943, 0.3368, 0.5968], ["Si", 0.166, 0.666, 0.5535], ["Si", 0.3331, 0.9998, 0.553], ["Si", 0.1667, 0.1673, 0.5537], ["Si", 0.3317, 0.4991, 0.5538], ["Si", 0.498, 0.8324, 0.5534], ["Si", 0.4991, 0.334, 0.5531], ["Si", 0.6653, 0.6674, 0.5525], ["Si", 0.8342, 0.0002, 0.5531], ["Si", 0.6665, 0.1665, 0.5525], ["Si", 0.8331, 0.5009, 0.5527], ["Si", 0.9999, 0.8333, 0.553], ["Si", 0.999, 0.3343, 0.5538], ["C", 0.1667, 0.5, 0.5392], ["C", 0.3333, 0.8333, 0.5392], ["C", 0.1667, 1.0, 0.5392], ["C", 0.3333, 0.3333, 0.5392], ["C", 0.5, 0.6667, 0.5392], ["C", 0.5, 0.1667, 0.5392], ["C", 0.6667, 0.5, 0.5392], ["C", 0.8333, 0.8333, 0.5392], ["C", 0.6667, 1.0, 0.5392], ["C", 0.8333, 0.3333, 0.5392], ["C", 0.0, 0.6667, 0.5392], ["C", 0.0, 0.1667, 0.5392], ["Si", 0.1667, 0.5, 0.4971], ["Si", 0.3333, 0.8333, 0.4971], ["Si", 0.1667, 1.0, 0.4971], ["Si", 0.3333, 0.3333, 0.4971], ["Si", 0.5, 0.6667, 0.4971], ["Si", 0.5, 0.1667, 0.4971], ["Si", 0.6667, 0.5, 0.4971], ["Si", 0.8333, 0.8333, 0.4971], ["Si", 0.6667, 1.0, 0.4971], ["Si", 0.8333, 0.3333, 0.4971], ["Si", 0.0, 0.6667, 0.4971], ["Si", 0.0, 0.1667, 0.4971], ["C", 0.1667, 0.6667, 0.4831], ["C", 0.3333, 0.0, 0.4831], ["C", 0.1667, 0.1667, 0.4831], ["C", 0.3333, 0.5, 0.4831], ["C", 0.5, 0.8333, 0.4831], ["C", 0.5, 0.3333, 0.4831], ["C", 0.6667, 0.6667, 0.4831], ["C", 0.8333, 0.0, 0.4831], ["C", 0.6667, 0.1667, 0.4831], ["C", 0.8333, 0.5, 0.4831], ["C", 0.0, 0.8333, 0.4831], ["C", 0.0, 0.3333, 0.4831], ["Si", 0.1667, 0.6667, 0.4411], ["Si", 0.3333, 0.0, 0.4411], ["Si", 0.1667, 0.1667, 0.4411], ["Si", 0.3333, 0.5, 0.4411], ["Si", 0.5, 0.8333, 0.4411], ["Si", 0.5, 0.3333, 0.4411], ["Si", 0.6667, 0.6667, 0.4411], ["Si", 0.8333, 0.0, 0.4411], ["Si", 0.6667, 0.1667, 0.4411], ["Si", 0.8333, 0.5, 0.4411], ["Si", 0.0, 0.8333, 0.4411], ["Si", 0.0, 0.3333, 0.4411], ["C", 1.0, 0.5, 0.4273], ["C", 0.1667, 0.8333, 0.4273], ["C", 0.0, 0.0, 0.4273], ["C", 0.1667, 0.3333, 0.4273], ["C", 0.3333, 0.6667, 0.4273], ["C", 0.3333, 0.1667, 0.4273], ["C", 0.5, 0.5, 0.4273], ["C", 0.6667, 0.8333, 0.4273], ["C", 0.5, 1.0, 0.4273], ["C", 0.6667, 0.3333, 0.4273], ["C", 0.8333, 0.6667, 0.4273], ["C", 0.8333, 0.1667, 0.4273], ["Si", 1.0, 0.5, 0.3852], ["Si", 0.1667, 0.8333, 0.3852], ["Si", 0.0, 0.0, 0.3852], ["Si", 0.1667, 0.3333, 0.3852], ["Si", 0.3333, 0.6667, 0.3852], ["Si", 0.3333, 0.1667, 0.3852], ["Si", 0.5, 0.5, 0.3852], ["Si", 0.6667, 0.8333, 0.3852], ["Si", 0.5, 1.0, 0.3852], ["Si", 0.6667, 0.3333, 0.3852], ["Si", 0.8333, 0.6667, 0.3852], ["Si", 0.8333, 0.1667, 0.3852], ["C", 0.1667, 0.6667, 0.3712], ["C", 0.3333, 0.0, 0.3712], ["C", 0.1667, 0.1667, 0.3712], ["C", 0.3333, 0.5, 0.3712], ["C", 0.5, 0.8333, 0.3712], ["C", 0.5, 0.3333, 0.3712], ["C", 0.6667, 0.6667, 0.3712], ["C", 0.8333, 0.0, 0.3712], ["C", 0.6667, 0.1667, 0.3712], ["C", 0.8333, 0.5, 0.3712], ["C", 0.0, 0.8333, 0.3712], ["C", 0.0, 0.3333, 0.3712], ["H", 0.1667, 0.6667, 0.3474], ["H", 0.3333, 0.0, 0.3474], ["H", 0.1667, 0.1667, 0.3474], ["H", 0.3333, 0.5, 0.3474], ["H", 0.5, 0.8333, 0.3474], ["H", 0.5, 0.3333, 0.3474], ["H", 0.6667, 0.6667, 0.3474], ["H", 0.8333, 0.0, 0.3474], ["H", 0.6667, 0.1667, 0.3474], ["H", 0.8333, 0.5, 0.3474], ["H", 0.0, 0.8333, 0.3474], ["H", 0.0, 0.3333, 0.3474], ["Si", 0.0049, 0.5042, 0.0003], ["Si", 0.1612, 0.8314, 0.0012], ["Si", 0.0032, 0.9989, 0.999], ["Si", 0.1667, 0.3395, 0.0005], ["Si", 0.3408, 0.6787, 0.9998], ["Si", 0.3406, 0.1686, 0.998], ["Si", 0.4985, 0.5058, 0.998], ["Si", 0.6717, 0.8345, 0.0017], ["Si", 0.501, 0.0015, 0.002], ["Si", 0.6751, 0.3395, 0.9983], ["Si", 0.8317, 0.6698, 0.9995], ["Si", 0.8311, 0.1627, 0.001], ["C", 0.1703, 0.6699, 0.0142], ["C", 0.3321, 1.0, 0.0137], ["C", 0.1712, 0.1695, 0.0115], ["C", 0.3354, 0.5057, 0.0139], ["C", 0.5057, 0.8386, 0.0151], ["C", 0.5041, 0.3382, 0.0117], ["C", 0.6654, 0.6652, 0.0142], ["C", 0.8386, 0.0014, 0.0146], ["C", 0.6679, 0.1701, 0.0143], ["C", 0.8372, 0.5046, 0.0129], ["C", 0.9977, 0.8335, 0.0152], ["C", 0.9966, 0.3323, 0.014], ["Si", 0.1673, 0.667, 0.0561], ["Si", 0.3329, 0.0002, 0.056], ["Si", 0.1678, 0.167, 0.055], ["Si", 0.3342, 0.5013, 0.0558], ["Si", 0.5007, 0.834, 0.0566], ["Si", 0.5007, 0.3345, 0.0549], ["Si", 0.6661, 0.6659, 0.056], ["Si", 0.8347, 0.0002, 0.0563], ["Si", 0.6669, 0.1676, 0.0562], ["Si", 0.8336, 0.5007, 0.0555], ["Si", 0.999, 0.8331, 0.0564], ["Si", 0.9991, 0.333, 0.056], ["C", 0.1667, 0.5, 0.0698], ["C", 0.3333, 0.8333, 0.0698], ["C", 0.1667, 1.0, 0.0698], ["C", 0.3333, 0.3333, 0.0698], ["C", 0.5, 0.6667, 0.0698], ["C", 0.5, 0.1667, 0.0698], ["C", 0.6667, 0.5, 0.0698], ["C", 0.8333, 0.8333, 0.0698], ["C", 0.6667, 1.0, 0.0698], ["C", 0.8333, 0.3333, 0.0698], ["C", 0.0, 0.6667, 0.0698], ["C", 0.0, 0.1667, 0.0698], ["Si", 0.1667, 0.5, 0.1119], ["Si", 0.3333, 0.8333, 0.1119], ["Si", 0.1667, 1.0, 0.1119], ["Si", 0.3333, 0.3333, 0.1119], ["Si", 0.5, 0.6667, 0.1119], ["Si", 0.5, 0.1667, 0.1119], ["Si", 0.6667, 0.5, 0.1119], ["Si", 0.8333, 0.8333, 0.1119], ["Si", 0.6667, 1.0, 0.1119], ["Si", 0.8333, 0.3333, 0.1119], ["Si", 0.0, 0.6667, 0.1119], ["Si", 0.0, 0.1667, 0.1119], ["C", 0.1667, 0.6667, 0.1259], ["C", 0.3333, 0.0, 0.1259], ["C", 0.1667, 0.1667, 0.1259], ["C", 0.3333, 0.5, 0.1259], ["C", 0.5, 0.8333, 0.1259], ["C", 0.5, 0.3333, 0.1259], ["C", 0.6667, 0.6667, 0.1259], ["C", 0.8333, 0.0, 0.1259], ["C", 0.6667, 0.1667, 0.1259], ["C", 0.8333, 0.5, 0.1259], ["C", 0.0, 0.8333, 0.1259], ["C", 0.0, 0.3333, 0.1259], ["Si", 0.1667, 0.6667, 0.1679], ["Si", 0.3333, 0.0, 0.1679], ["Si", 0.1667, 0.1667, 0.1679], ["Si", 0.3333, 0.5, 0.1679], ["Si", 0.5, 0.8333, 0.1679], ["Si", 0.5, 0.3333, 0.1679], ["Si", 0.6667, 0.6667, 0.1679], ["Si", 0.8333, 0.0, 0.1679], ["Si", 0.6667, 0.1667, 0.1679], ["Si", 0.8333, 0.5, 0.1679], ["Si", 0.0, 0.8333, 0.1679], ["Si", 0.0, 0.3333, 0.1679], ["C", 1.0, 0.5, 0.1817], ["C", 0.1667, 0.8333, 0.1817], ["C", 0.0, 0.0, 0.1817], ["C", 0.1667, 0.3333, 0.1817], ["C", 0.3333, 0.6667, 0.1817], ["C", 0.3333, 0.1667, 0.1817], ["C", 0.5, 0.5, 0.1817], ["C", 0.6667, 0.8333, 0.1817], ["C", 0.5, 1.0, 0.1817], ["C", 0.6667, 0.3333, 0.1817], ["C", 0.8333, 0.6667, 0.1817], ["C", 0.8333, 0.1667, 0.1817], ["Si", 1.0, 0.5, 0.2238], ["Si", 0.1667, 0.8333, 0.2238], ["Si", 0.0, 0.0, 0.2238], ["Si", 0.1667, 0.3333, 0.2238], ["Si", 0.3333, 0.6667, 0.2238], ["Si", 0.3333, 0.1667, 0.2238], ["Si", 0.5, 0.5, 0.2238], ["Si", 0.6667, 0.8333, 0.2238], ["Si", 0.5, 1.0, 0.2238], ["Si", 0.6667, 0.3333, 0.2238], ["Si", 0.8333, 0.6667, 0.2238], ["Si", 0.8333, 0.1667, 0.2238], ["C", 0.1667, 0.6667, 0.2378], ["C", 0.3333, 0.0, 0.2378], ["C", 0.1667, 0.1667, 0.2378], ["C", 0.3333, 0.5, 0.2378], ["C", 0.5, 0.8333, 0.2378], ["C", 0.5, 0.3333, 0.2378], ["C", 0.6667, 0.6667, 0.2378], ["C", 0.8333, 0.0, 0.2378], ["C", 0.6667, 0.1667, 0.2378], ["C", 0.8333, 0.5, 0.2378], ["C", 0.0, 0.8333, 0.2378], ["C", 0.0, 0.3333, 0.2378], ["H", 0.1667, 0.6667, 0.2616], ["H", 0.3333, 0.0, 0.2616], ["H", 0.1667, 0.1667, 0.2616], ["H", 0.3333, 0.5, 0.2616], ["H", 0.5, 0.8333, 0.2616], ["H", 0.5, 0.3333, 0.2616], ["H", 0.6667, 0.6667, 0.2616], ["H", 0.8333, 0.0, 0.2616], ["H", 0.6667, 0.1667, 0.2616], ["H", 0.8333, 0.5, 0.2616], ["H", 0.0, 0.8333, 0.2616], ["H", 0.0, 0.3333, 0.2616], ["N", 0.5595, 0.7433, 0.7937], ["N", 0.1636, 0.3902, 0.7544], ["Si", 0.1964, 0.9934, 0.6586], ["N", 0.8338, 0.263, 0.8554], ["Si", 0.537, 0.6263, 0.8817], ["Si", 0.7542, 0.3555, 0.9246], ["Si", 0.6762, 0.9867, 0.9499], ["O", 0.8114, 0.1324, 0.9644], ["N", 0.0359, 0.4184, 0.8057], ["O", 0.8162, 0.1436, 0.6454], ["Si", 0.0016, 0.3638, 0.7403], ["Si", 0.8572, 0.8388, 0.7399], ["N", 0.5438, 0.1855, 0.6969], ["Si", 0.0569, 0.4173, 0.9409], ["Si", 0.6687, 0.0059, 0.6599], ["N", 0.6865, 0.6818, 0.9073], ["Si", 0.0766, 0.6351, 0.726], ["Si", 0.2277, 0.4078, 0.8899], ["N", 0.13, 0.2042, 0.8033], ["Si", 0.6659, 0.6825, 0.946], ["N", 0.9984, 0.1309, 0.6981], ["Si", 0.632, 0.6298, 0.6696], ["Si", 0.2047, 0.15, 0.873], ["N", 0.2992, 0.0594, 0.8793], ["Si", 0.7788, 0.3901, 0.8648], ["Si", 0.3076, 0.2887, 0.8163], ["N", 0.8508, 0.2033, 0.7495], ["N", 0.5789, 0.2109, 0.9109], ["N", 0.8242, 0.6869, 0.9606], ["Si", 0.9945, 0.7007, 0.8394], ["Si", 0.3376, 0.6102, 0.6858], ["O", 0.009, 0.9768, 0.9626], ["O", 0.4536, 0.479, 0.7466], ["N", 0.2672, 0.4291, 0.6975], ["O", 0.1258, 0.3145, 0.6477], ["O", 0.4064, 0.4733, 0.8924], ["N", 0.6048, 0.4954, 0.7991], ["Si", 0.7185, 0.0847, 0.8426], ["Si", 0.4087, 0.8456, 0.937], ["O", 0.8987, 0.3324, 0.9234], ["O", 0.1554, 0.7675, 0.7485], ["N", 0.9676, 0.336, 0.7022], ["Si", 0.7283, 0.1833, 0.7776], ["N", 0.9723, 0.5364, 0.649], ["Si", 0.2927, 0.3817, 0.7329], ["N", 0.5681, 0.1178, 0.7584], ["O", 0.4631, 0.7298, 0.8814], ["O", 0.8578, 0.8442, 0.7019], ["N", 0.7619, 0.6584, 0.7467], ["O", 0.1392, 0.7783, 0.8601], ["N", 0.9978, 0.6726, 0.8009], ["N", 0.6798, 0.839, 0.9634], ["N", 0.6959, 0.009, 0.6976], ["O", 0.6657, 0.8598, 0.6449], ["O", 0.3187, 0.2795, 0.8515], ["Si", 0.1889, 0.8706, 0.892], ["Si", 0.4128, 0.9519, 0.7543], ["Si", 0.1122, 0.8274, 0.7794], ["N", 0.3405, 0.4557, 0.8062], ["Si", 0.7689, 0.547, 0.7203], ["N", 0.1972, 0.6525, 0.6986], ["Si", 0.9392, 0.4927, 0.7892], ["O", 0.4593, 0.848, 0.7363], ["Si", 0.6023, 0.854, 0.7202], ["N", 0.1781, 0.8326, 0.648], ["N", 0.4954, 0.5364, 0.9588], ["N", 0.4178, 0.212, 0.8048], ["O", 0.3717, 0.16, 0.9617], ["N", 0.6678, 0.3386, 0.6448], ["O", 0.9372, 0.6211, 0.7074], ["Si", 0.5251, 0.1821, 0.6613], ["N", 0.7564, 0.3453, 0.7955], ["N", 0.3177, 0.9025, 0.7872], ["Si", 0.0316, 0.0322, 0.8178], ["O", 0.9294, 0.518, 0.847], ["N", 0.011, 0.8093, 0.9106], ["N", 0.5273, 0.0259, 0.6472], ["N", 0.0355, 0.9926, 0.6478], ["N", 0.8705, 0.7343, 0.8571], ["Si", 0.0952, 0.3081, 0.6832], ["Si", 0.147, 0.6658, 0.6622], ["Si", 0.6083, 0.5115, 0.7614], ["N", 0.5298, 0.7009, 0.6949], ["Si", 0.7091, 0.8978, 0.7886], ["N", 0.1516, 0.4238, 0.86], ["N", 0.2085, 0.5031, 0.9183], ["O", 0.0115, 0.5085, 0.964], ["Si", 0.8435, 0.6779, 0.8943], ["N", 0.8005, 0.49, 0.8977], ["O", 0.0541, 0.0517, 0.8543], ["Si", 0.3162, 0.0315, 0.8071], ["N", 0.3568, 0.6962, 0.9613], ["N", 0.6557, 0.3985, 0.7423], ["O", 0.3276, 0.0228, 0.7356], ["Si", 0.5695, 0.2273, 0.7307], ["O", 0.1733, 0.2346, 0.8991], ["N", 0.5868, 0.9281, 0.9183], ["Si", 0.0075, 0.3921, 0.8436], ["N", 0.6039, 0.3109, 0.8514], ["Si", 0.7637, 0.8094, 0.8434], ["Si", 0.9795, 0.98, 0.6831], ["Si", 0.1865, 0.0392, 0.7313], ["N", 0.6728, 0.3222, 0.9599], ["N", 0.7159, 0.0601, 0.8036], ["O", 0.1429, 0.9876, 0.6948], ["Si", 0.9979, 0.8267, 0.9482], ["N", 0.3506, 0.1484, 0.6482], ["N", 0.136, 0.9545, 0.8093], ["O", 0.4985, 0.5343, 0.6459], ["N", 0.729, 0.9409, 0.86], ["Si", 0.8531, 0.1489, 0.7126], ["N", 0.5993, 0.6441, 0.8465], ["N", 0.5128, 0.0044, 0.9626], ["Si", 0.5163, 0.1677, 0.947], ["N", 0.7403, 0.9024, 0.7486], ["N", 0.5508, 0.0316, 0.8613], ["N", 0.1703, 0.3757, 0.9638], ["Si", 0.3247, 0.5269, 0.9483], ["N", 0.2901, 0.6401, 0.6496], ["N", 0.2977, 0.8511, 0.9141], ["N", 0.9819, 0.502, 0.7521], ["O", 0.2551, 0.2121, 0.7332], ["N", 0.0376, 0.9206, 0.752], ["N", 0.7893, 0.6621, 0.6453], ["Si", 0.4956, 0.148, 0.8759], ["Si", 0.1638, 0.3786, 0.7926], ["Si", 0.7914, 0.5106, 0.6591], ["O", 0.1301, 0.8184, 0.9654], ["Si", 0.6042, 0.3431, 0.8128], ["N", 0.6802, 0.5191, 0.6883], ["Si", 0.5174, 0.5946, 0.8119], ["Si", 0.5748, 0.9033, 0.881], ["N", 0.8528, 0.9035, 0.8105]]}, "structure_after_r2scan": {"lattice_angstrom": [[9.228, 5.328, 0.0], [-9.228, 5.328, 0.0], [0.0, 0.0, 45.001]], "sites_fractional": [["Si", 0.9915, 0.5043, 0.6104], ["Si", 0.168, 0.8298, 0.6085], ["Si", 0.0048, 0.9977, 0.6099], ["Si", 0.1591, 0.3302, 0.6113], ["Si", 0.3286, 0.6601, 0.6112], ["Si", 0.3387, 0.1685, 0.6093], ["Si", 0.499, 0.5046, 0.6093], ["Si", 0.6657, 0.8378, 0.6077], ["Si", 0.5015, 0.0014, 0.6088], ["Si", 0.6684, 0.3347, 0.6068], ["Si", 0.8253, 0.6712, 0.6078], ["Si", 0.8319, 0.1662, 0.6087], ["C", 0.1652, 0.6634, 0.5956], ["C", 0.3334, 0.9998, 0.5947], ["C", 0.1684, 0.1682, 0.5966], ["C", 0.3283, 0.4955, 0.5964], ["C", 0.4952, 0.8308, 0.5958], ["C", 0.5001, 0.3368, 0.5953], ["C", 0.6612, 0.6707, 0.5938], ["C", 0.8379, 0.0013, 0.5953], ["C", 0.6671, 0.1664, 0.5936], ["C", 0.8306, 0.5042, 0.594], ["C", 0.0004, 0.8318, 0.595], ["C", 0.9967, 0.3362, 0.5967], ["Si", 0.1663, 0.6658, 0.5534], ["Si", 0.3334, 0.9997, 0.553], ["Si", 0.1672, 0.1672, 0.5538], ["Si", 0.3321, 0.4989, 0.5538], ["Si", 0.4983, 0.8323, 0.5534], ["Si", 0.4993, 0.3339, 0.5531], ["Si", 0.6654, 0.6674, 0.5525], ["Si", 0.8348, 0.0001, 0.5532], ["Si", 0.6669, 0.1665, 0.5525], ["Si", 0.8333, 0.5007, 0.5527], ["Si", 0.0, 0.8329, 0.5531], ["Si", 0.9993, 0.3342, 0.5538], ["C", 0.1667, 0.5, 0.5392], ["C", 0.3333, 0.8333, 0.5392], ["C", 0.1667, 1.0, 0.5392], ["C", 0.3333, 0.3333, 0.5392], ["C", 0.5, 0.6667, 0.5392], ["C", 0.5, 0.1667, 0.5392], ["C", 0.6667, 0.5, 0.5392], ["C", 0.8333, 0.8333, 0.5392], ["C", 0.6667, 1.0, 0.5392], ["C", 0.8333, 0.3333, 0.5392], ["C", 0.0, 0.6667, 0.5392], ["C", 0.0, 0.1667, 0.5392], ["Si", 0.1667, 0.5, 0.4971], ["Si", 0.3333, 0.8333, 0.4971], ["Si", 0.1667, 1.0, 0.4971], ["Si", 0.3333, 0.3333, 0.4971], ["Si", 0.5, 0.6667, 0.4971], ["Si", 0.5, 0.1667, 0.4971], ["Si", 0.6667, 0.5, 0.4971], ["Si", 0.8333, 0.8333, 0.4971], ["Si", 0.6667, 1.0, 0.4971], ["Si", 0.8333, 0.3333, 0.4971], ["Si", 0.0, 0.6667, 0.4971], ["Si", 0.0, 0.1667, 0.4971], ["C", 0.1667, 0.6667, 0.4831], ["C", 0.3333, 0.0, 0.4831], ["C", 0.1667, 0.1667, 0.4831], ["C", 0.3333, 0.5, 0.4831], ["C", 0.5, 0.8333, 0.4831], ["C", 0.5, 0.3333, 0.4831], ["C", 0.6667, 0.6667, 0.4831], ["C", 0.8333, 0.0, 0.4831], ["C", 0.6667, 0.1667, 0.4831], ["C", 0.8333, 0.5, 0.4831], ["C", 0.0, 0.8333, 0.4831], ["C", 0.0, 0.3333, 0.4831], ["Si", 0.1667, 0.6667, 0.4411], ["Si", 0.3333, 0.0, 0.4411], ["Si", 0.1667, 0.1667, 0.4411], ["Si", 0.3333, 0.5, 0.4411], ["Si", 0.5, 0.8333, 0.4411], ["Si", 0.5, 0.3333, 0.4411], ["Si", 0.6667, 0.6667, 0.4411], ["Si", 0.8333, 0.0, 0.4411], ["Si", 0.6667, 0.1667, 0.4411], ["Si", 0.8333, 0.5, 0.4411], ["Si", 0.0, 0.8333, 0.4411], ["Si", 0.0, 0.3333, 0.4411], ["C", 1.0, 0.5, 0.4273], ["C", 0.1667, 0.8333, 0.4273], ["C", 0.0, 0.0, 0.4273], ["C", 0.1667, 0.3333, 0.4273], ["C", 0.3333, 0.6667, 0.4273], ["C", 0.3333, 0.1667, 0.4273], ["C", 0.5, 0.5, 0.4273], ["C", 0.6667, 0.8333, 0.4273], ["C", 0.5, 1.0, 0.4273], ["C", 0.6667, 0.3333, 0.4273], ["C", 0.8333, 0.6667, 0.4273], ["C", 0.8333, 0.1667, 0.4273], ["Si", 1.0, 0.5, 0.3852], ["Si", 0.1667, 0.8333, 0.3852], ["Si", 0.0, 0.0, 0.3852], ["Si", 0.1667, 0.3333, 0.3852], ["Si", 0.3333, 0.6667, 0.3852], ["Si", 0.3333, 0.1667, 0.3852], ["Si", 0.5, 0.5, 0.3852], ["Si", 0.6667, 0.8333, 0.3852], ["Si", 0.5, 1.0, 0.3852], ["Si", 0.6667, 0.3333, 0.3852], ["Si", 0.8333, 0.6667, 0.3852], ["Si", 0.8333, 0.1667, 0.3852], ["C", 0.1667, 0.6667, 0.3712], ["C", 0.3333, 0.0, 0.3712], ["C", 0.1667, 0.1667, 0.3712], ["C", 0.3333, 0.5, 0.3712], ["C", 0.5, 0.8333, 0.3712], ["C", 0.5, 0.3333, 0.3712], ["C", 0.6667, 0.6667, 0.3712], ["C", 0.8333, 0.0, 0.3712], ["C", 0.6667, 0.1667, 0.3712], ["C", 0.8333, 0.5, 0.3712], ["C", 0.0, 0.8333, 0.3712], ["C", 0.0, 0.3333, 0.3712], ["H", 0.1667, 0.6667, 0.3474], ["H", 0.3333, 0.0, 0.3474], ["H", 0.1667, 0.1667, 0.3474], ["H", 0.3333, 0.5, 0.3474], ["H", 0.5, 0.8333, 0.3474], ["H", 0.5, 0.3333, 0.3474], ["H", 0.6667, 0.6667, 0.3474], ["H", 0.8333, 0.0, 0.3474], ["H", 0.6667, 0.1667, 0.3474], ["H", 0.8333, 0.5, 0.3474], ["H", 0.0, 0.8333, 0.3474], ["H", 0.0, 0.3333, 0.3474], ["Si", 0.0044, 0.5011, 0.9999], ["Si", 0.1603, 0.8286, 0.0012], ["Si", 0.003, 0.9961, 0.9988], ["Si", 0.1656, 0.3358, 0.0006], ["Si", 0.3396, 0.675, 0.9996], ["Si", 0.3403, 0.1651, 0.9979], ["Si", 0.4978, 0.5022, 0.9981], ["Si", 0.6717, 0.8314, 0.0016], ["Si", 0.5002, 0.9979, 0.0019], ["Si", 0.6741, 0.3355, 0.9981], ["Si", 0.8316, 0.6666, 0.9996], ["Si", 0.8304, 0.1596, 0.001], ["C", 0.1695, 0.6671, 0.0141], ["C", 0.3314, 0.9968, 0.0136], ["C", 0.171, 0.1667, 0.0114], ["C", 0.3347, 0.5028, 0.0139], ["C", 0.5051, 0.8354, 0.015], ["C", 0.5037, 0.3353, 0.0116], ["C", 0.6651, 0.6624, 0.0142], ["C", 0.8386, 0.9989, 0.0145], ["C", 0.667, 0.167, 0.0142], ["C", 0.8369, 0.5016, 0.0127], ["C", 0.9974, 0.8311, 0.0152], ["C", 0.9958, 0.3296, 0.014], ["Si", 0.1672, 0.6665, 0.0559], ["Si", 0.3326, 0.9994, 0.0559], ["Si", 0.1677, 0.1663, 0.0549], ["Si", 0.3341, 0.5009, 0.0557], ["Si", 0.5006, 0.8334, 0.0564], ["Si", 0.5006, 0.334, 0.0548], ["Si", 0.666, 0.6654, 0.056], ["Si", 0.8348, 0.9997, 0.0561], ["Si", 0.6668, 0.1671, 0.056], ["Si", 0.8336, 0.5002, 0.0554], ["Si", 0.9988, 0.8327, 0.0563], ["Si", 0.9987, 0.3324, 0.0559], ["C", 0.1667, 0.5, 0.0698], ["C", 0.3333, 0.8333, 0.0698], ["C", 0.1667, 1.0, 0.0698], ["C", 0.3333, 0.3333, 0.0698], ["C", 0.5, 0.6667, 0.0698], ["C", 0.5, 0.1667, 0.0698], ["C", 0.6667, 0.5, 0.0698], ["C", 0.8333, 0.8333, 0.0698], ["C", 0.6667, 1.0, 0.0698], ["C", 0.8333, 0.3333, 0.0698], ["C", 0.0, 0.6667, 0.0698], ["C", 0.0, 0.1667, 0.0698], ["Si", 0.1667, 0.5, 0.1119], ["Si", 0.3333, 0.8333, 0.1119], ["Si", 0.1667, 1.0, 0.1119], ["Si", 0.3333, 0.3333, 0.1119], ["Si", 0.5, 0.6667, 0.1119], ["Si", 0.5, 0.1667, 0.1119], ["Si", 0.6667, 0.5, 0.1119], ["Si", 0.8333, 0.8333, 0.1119], ["Si", 0.6667, 1.0, 0.1119], ["Si", 0.8333, 0.3333, 0.1119], ["Si", 0.0, 0.6667, 0.1119], ["Si", 0.0, 0.1667, 0.1119], ["C", 0.1667, 0.6667, 0.1259], ["C", 0.3333, 0.0, 0.1259], ["C", 0.1667, 0.1667, 0.1259], ["C", 0.3333, 0.5, 0.1259], ["C", 0.5, 0.8333, 0.1259], ["C", 0.5, 0.3333, 0.1259], ["C", 0.6667, 0.6667, 0.1259], ["C", 0.8333, 0.0, 0.1259], ["C", 0.6667, 0.1667, 0.1259], ["C", 0.8333, 0.5, 0.1259], ["C", 0.0, 0.8333, 0.1259], ["C", 0.0, 0.3333, 0.1259], ["Si", 0.1667, 0.6667, 0.1679], ["Si", 0.3333, 0.0, 0.1679], ["Si", 0.1667, 0.1667, 0.1679], ["Si", 0.3333, 0.5, 0.1679], ["Si", 0.5, 0.8333, 0.1679], ["Si", 0.5, 0.3333, 0.1679], ["Si", 0.6667, 0.6667, 0.1679], ["Si", 0.8333, 0.0, 0.1679], ["Si", 0.6667, 0.1667, 0.1679], ["Si", 0.8333, 0.5, 0.1679], ["Si", 0.0, 0.8333, 0.1679], ["Si", 0.0, 0.3333, 0.1679], ["C", 1.0, 0.5, 0.1817], ["C", 0.1667, 0.8333, 0.1817], ["C", 0.0, 0.0, 0.1817], ["C", 0.1667, 0.3333, 0.1817], ["C", 0.3333, 0.6667, 0.1817], ["C", 0.3333, 0.1667, 0.1817], ["C", 0.5, 0.5, 0.1817], ["C", 0.6667, 0.8333, 0.1817], ["C", 0.5, 1.0, 0.1817], ["C", 0.6667, 0.3333, 0.1817], ["C", 0.8333, 0.6667, 0.1817], ["C", 0.8333, 0.1667, 0.1817], ["Si", 1.0, 0.5, 0.2238], ["Si", 0.1667, 0.8333, 0.2238], ["Si", 0.0, 0.0, 0.2238], ["Si", 0.1667, 0.3333, 0.2238], ["Si", 0.3333, 0.6667, 0.2238], ["Si", 0.3333, 0.1667, 0.2238], ["Si", 0.5, 0.5, 0.2238], ["Si", 0.6667, 0.8333, 0.2238], ["Si", 0.5, 1.0, 0.2238], ["Si", 0.6667, 0.3333, 0.2238], ["Si", 0.8333, 0.6667, 0.2238], ["Si", 0.8333, 0.1667, 0.2238], ["C", 0.1667, 0.6667, 0.2378], ["C", 0.3333, 0.0, 0.2378], ["C", 0.1667, 0.1667, 0.2378], ["C", 0.3333, 0.5, 0.2378], ["C", 0.5, 0.8333, 0.2378], ["C", 0.5, 0.3333, 0.2378], ["C", 0.6667, 0.6667, 0.2378], ["C", 0.8333, 0.0, 0.2378], ["C", 0.6667, 0.1667, 0.2378], ["C", 0.8333, 0.5, 0.2378], ["C", 0.0, 0.8333, 0.2378], ["C", 0.0, 0.3333, 0.2378], ["H", 0.1667, 0.6667, 0.2616], ["H", 0.3333, 0.0, 0.2616], ["H", 0.1667, 0.1667, 0.2616], ["H", 0.3333, 0.5, 0.2616], ["H", 0.5, 0.8333, 0.2616], ["H", 0.5, 0.3333, 0.2616], ["H", 0.6667, 0.6667, 0.2616], ["H", 0.8333, 0.0, 0.2616], ["H", 0.6667, 0.1667, 0.2616], ["H", 0.8333, 0.5, 0.2616], ["H", 0.0, 0.8333, 0.2616], ["H", 0.0, 0.3333, 0.2616], ["N", 0.5659, 0.732, 0.7932], ["N", 0.1712, 0.3823, 0.7543], ["Si", 0.2035, 0.9922, 0.6587], ["N", 0.8361, 0.251, 0.855], ["Si", 0.5384, 0.6154, 0.8817], ["Si", 0.7532, 0.3476, 0.9245], ["Si", 0.6757, 0.9811, 0.9498], ["O", 0.8094, 0.1266, 0.9645], ["N", 0.0392, 0.4061, 0.8055], ["O", 0.8194, 0.1435, 0.6452], ["Si", 0.0092, 0.357, 0.7405], ["Si", 0.8652, 0.8351, 0.74], ["N", 0.5504, 0.1818, 0.6968], ["Si", 0.0566, 0.4111, 0.9406], ["Si", 0.6727, 0.0055, 0.6598], ["N", 0.6875, 0.6728, 0.9073], ["Si", 0.0809, 0.6271, 0.7262], ["Si", 0.2288, 0.3965, 0.8901], ["N", 0.1343, 0.1931, 0.8031], ["Si", 0.6668, 0.6776, 0.946], ["N", 0.004, 0.1267, 0.6974], ["Si", 0.6328, 0.6223, 0.6697], ["Si", 0.207, 0.1398, 0.8728], ["N", 0.3005, 0.0486, 0.8789], ["Si", 0.782, 0.3783, 0.8645], ["Si", 0.3118, 0.2779, 0.8161], ["N", 0.8574, 0.1967, 0.7494], ["N", 0.5783, 0.2024, 0.9108], ["N", 0.8246, 0.6832, 0.9607], ["Si", 0.9962, 0.689, 0.8394], ["Si", 0.3427, 0.6063, 0.6855], ["O", 0.0089, 0.9727, 0.9624], ["O", 0.4627, 0.4756, 0.7461], ["N", 0.2745, 0.4254, 0.6974], ["O", 0.13, 0.3128, 0.6475], ["O", 0.4077, 0.463, 0.8926], ["N", 0.6103, 0.4867, 0.7991], ["Si", 0.7199, 0.0727, 0.8423], ["Si", 0.4092, 0.8388, 0.9367], ["O", 0.8978, 0.3236, 0.9235], ["O", 0.1569, 0.7611, 0.7482], ["N", 0.9748, 0.332, 0.7024], ["Si", 0.7348, 0.175, 0.7776], ["N", 0.9769, 0.5381, 0.6487], ["Si", 0.3013, 0.3771, 0.7328], ["N", 0.5752, 0.1111, 0.7579], ["O", 0.4654, 0.7195, 0.8821], ["O", 0.8669, 0.8407, 0.702], ["N", 0.7703, 0.6542, 0.7468], ["O", 0.1397, 0.7661, 0.8604], ["N", 0.0029, 0.6627, 0.8011], ["N", 0.6798, 0.834, 0.9633], ["N", 0.7022, 0.0047, 0.6973], ["O", 0.6683, 0.8601, 0.6445], ["O", 0.3218, 0.268, 0.8513], ["Si", 0.1891, 0.8611, 0.8917], ["Si", 0.4198, 0.9457, 0.754], ["Si", 0.1178, 0.8184, 0.7798], ["N", 0.3447, 0.4449, 0.8062], ["Si", 0.7742, 0.542, 0.7203], ["N", 0.2019, 0.6472, 0.6985], ["Si", 0.9443, 0.483, 0.7893], ["O", 0.4648, 0.8416, 0.7356], ["Si", 0.6093, 0.8493, 0.7198], ["N", 0.1846, 0.8315, 0.6479], ["N", 0.495, 0.5326, 0.9589], ["N", 0.4224, 0.203, 0.8045], ["O", 0.372, 0.1546, 0.9616], ["N", 0.673, 0.338, 0.6448], ["O", 0.9412, 0.6107, 0.7074], ["Si", 0.5307, 0.1817, 0.6613], ["N", 0.7615, 0.3363, 0.7951], ["N", 0.3243, 0.8942, 0.7867], ["Si", 0.0361, 0.0211, 0.8177], ["O", 0.9318, 0.5066, 0.8468], ["N", 0.0108, 0.8018, 0.9106], ["N", 0.5317, 0.0258, 0.647], ["N", 0.0422, 0.9899, 0.6477], ["N", 0.8713, 0.7222, 0.8568], ["Si", 0.1018, 0.305, 0.6832], ["Si", 0.1526, 0.6645, 0.6622], ["Si", 0.6164, 0.5069, 0.7616], ["N", 0.5363, 0.6968, 0.6942], ["Si", 0.7134, 0.8881, 0.7884], ["N", 0.1541, 0.4097, 0.8596], ["N", 0.2078, 0.493, 0.9179], ["O", 0.0109, 0.5027, 0.9636], ["Si", 0.844, 0.668, 0.8942], ["N", 0.8015, 0.4804, 0.8973], ["O", 0.057, 0.041, 0.8542], ["Si", 0.3217, 0.0226, 0.8068], ["N", 0.3559, 0.69, 0.961], ["N", 0.6626, 0.3938, 0.7421], ["O", 0.3343, 0.0144, 0.7348], ["Si", 0.5777, 0.2224, 0.7307], ["O", 0.1757, 0.2237, 0.8992], ["N", 0.5881, 0.9224, 0.918], ["Si", 0.0099, 0.378, 0.8432], ["N", 0.6074, 0.2989, 0.851], ["Si", 0.7663, 0.7987, 0.8432], ["Si", 0.9869, 0.9761, 0.6831], ["Si", 0.1949, 0.0343, 0.7315], ["N", 0.6715, 0.3161, 0.9596], ["N", 0.7193, 0.0497, 0.8034], ["O", 0.1504, 0.9843, 0.6948], ["Si", 0.9974, 0.8222, 0.9481], ["N", 0.3559, 0.148, 0.6481], ["N", 0.1414, 0.9439, 0.8094], ["O", 0.5001, 0.5292, 0.6458], ["N", 0.7283, 0.9281, 0.8596], ["Si", 0.8597, 0.1443, 0.7124], ["N", 0.6004, 0.6336, 0.8466], ["N", 0.5127, 0.9986, 0.9624], ["Si", 0.5154, 0.1609, 0.9467], ["N", 0.7455, 0.8957, 0.7483], ["N", 0.5524, 0.0205, 0.8611], ["N", 0.1685, 0.3708, 0.9639], ["Si", 0.3239, 0.5202, 0.9483], ["N", 0.2946, 0.6384, 0.6494], ["N", 0.2986, 0.8431, 0.9137], ["N", 0.9908, 0.4952, 0.7525], ["O", 0.2659, 0.2078, 0.7324], ["N", 0.0452, 0.9179, 0.7519], ["N", 0.7899, 0.6591, 0.6452], ["Si", 0.4967, 0.1372, 0.8756], ["Si", 0.1687, 0.3677, 0.7926], ["Si", 0.7971, 0.51, 0.659], ["O", 0.1291, 0.8144, 0.9654], ["Si", 0.609, 0.3336, 0.8125], ["N", 0.6863, 0.5164, 0.6883], ["Si", 0.521, 0.5841, 0.8119], ["Si", 0.5763, 0.8929, 0.8809], ["N", 0.8567, 0.8934, 0.8103]]}, "definitions": "The barrier for holes is the channel's valence edge less the insulator's, and that for electrons is the insulator's conduction edge less the channel's. By our own rule, the glass's valence edge passes over one filled level for every 20 anions, which in oxides usually puts it 0.2 to 0.7 eV under the highest, and with nitrogen can put it further. Its conduction edge passes over up to as many empty levels that are spread over fewer than ten atoms.", "run_times": ["r²SCAN and HSE06 on the channel's crystal (8 atoms): 8 s on 16 vCPUs (Intel Xeon).", "melt, quench and vibrations of the glass with PET-MAD, 6 runs (129 atoms): 2,822 to 3,154 s each on 4 vCPUs (AMD EPYC).", "r²SCAN relaxation of the glass in the DFT code, 5 runs (129 atoms): 83 to 142 s each on 16 vCPUs (AMD EPYC, Intel Xeon).", "levels of the glass in the DFT code, once with HSE06 and twice with dielectric-dependent PBE0, 5 runs (129 atoms): 141 to 441 s each on 16 vCPUs (AMD EPYC, Intel Xeon).", "r²SCAN relaxation of the glass in the DFT code, with no result: 363 s on 16 vCPUs (Intel Xeon).", "melt and quench of the insulator on the channel with PET-MAD, 10 runs (301 atoms): 1,222 to 1,950 s each on 16 vCPUs (AMD EPYC).", "r²SCAN relaxation of the stack in the DFT code, 10 runs (397 atoms): 173 to 459 s each on 16 vCPUs (Intel Xeon)."]}